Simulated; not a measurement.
{"formula": "Ba4SnSb4", "space_group": "P4_2/nmc", "property": "infrared spectrum", "method": {"name": "r²SCAN+rVV10, from the harmonic vibrations at Γ and the Born charges, with the response to a field in r²SCAN", "program": "dft", "known_error": "In our tests of r²SCAN on 200 measured infrared and Raman lines of 41 crystals, half of the frequencies were within 1.6% and nine in ten within 7%, soft ones worst, but no intensity was compared with a measurement."}, "notes": ["By symmetry, the optical modes are 4A1g + 5B1g + 2B2g + 7Eg, seen in Raman spectra alone; 4A2u + 6Eu, seen in infrared spectra alone; and 2A1u + 2A2g + 2B1u + 4B2u, seen in neither.", "Only a few kinds of bond are examined in naming a mode's motion, so it may also stretch others.", "The lines are at their harmonic, transverse frequencies. Stability away from Γ wasn't calculated. Intensities are areas, averaged over directions and for a mole of the formula as it's written. A relative one has the largest as 100, and is null where symmetry forbids the line. Brackets give the direction of the field that is absorbed. Only the main shares of the kinetic energy are given.", "The remaining notes are on the crystal's structure and ground state.", "With spin–orbit coupling a gap in r²SCAN+rVV10 is usually too narrow, so it needn't be nearer the real one than the gap without."], "caution": "Some of these results are doubtful; see the notes after them.", "structure": {"origin_choice": 2, "cell": {"a": 10.052, "c": 7.316}, "sites": [["Ba", "8g", 0.25, 0.0156, 0.5587], ["Sn", "2a", 0.75, 0.25, 0.75], ["Sb", "8g", 0.25, 0.5144, 0.0378]], "relaxed_in": "r²SCAN+rVV10", "starting_structure": "a calculated one from the Alexandria database"}, "values": {"infrared_active_lines": 10, "strongest_line_cm-1": null}, "ground_state": {"method": "r²SCAN+rVV10", "program": "dft", "energy_above_hull_meV_per_atom": 16, "magnetic_order": "none"}, "notes_on_the_results": {"notes": ["In r²SCAN+rVV10 the least direct gap is only 0.13 eV, under our limit of 0.3 eV, below which the response to a field may not be converged. So the spectrum's numbers are only as calculated, and none but the number of lines counts as a value.", "The Born charges, as means over directions and each element's atoms, are 2.60 for Ba, 2.15 for Sn and −3.14 for Sb. A line's dipole needn't follow from the mean Born charges, since their principal values run from −4.02 to −2.33 for Sb.", "Spin–orbit coupling closes the gap in r²SCAN+rVV10, so these values, which leave it out, may be far off.", "The remaining notes are on the crystal's structure and ground state.", "In r²SCAN+rVV10, a gap as narrow as this crystal's is often half the real one, or less.", "Spin–orbit coupling takes the ground state's density of states at the Fermi level from 0.00 to 0.03 per eV per atom."]}, "run_times": {"this_property": ["r²SCAN+rVV10 finite-difference Γ-point phonons with their ground state (18 atoms, 54 k-points): 4.1 min on 16 vCPUs (Intel Xeon).", "r²SCAN DFPT permittivity and Born charges with their ground state (18 atoms, 54 k-points, 250-point k-mesh for the density and further k-points of its own for the field's response): 3.1 min on 16 vCPUs (Intel Xeon).", "Together these used 1.9 vCPU-hours."]}}